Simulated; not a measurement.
{"formula": "MnAs4", "space_group": "C2/m", "property": "band gap", "method": {"name": "HSE06, without phonons or spin–orbit coupling", "program": "dft", "known_error": "In our tests HSE06 closed several narrow gaps, of up to 0.3 eV, and an optical one of 0.75 eV. A zero can also be false where the real crystal has a lower symmetry."}, "notes": ["The run keeps the crystal's symmetry, so it could miss a gap that needs orbitals or charges to order.", "The remaining notes are on the crystal's structure and ground state.", "r²SCAN can give a metal moments that are too large, or that the real one lacks, and can choose the wrong order."], "values": {"band_gap_eV": 0.0}, "structure": {"cell": {"a": 10.882, "b": 3.878, "c": 5.25, "beta": 106.35}, "sites": [["Mn", "2a", 0, 0, 0], ["As", "4i", 0.2292, 0, 0.3358], ["As", "4i", 0.4402, 0, 0.257]], "relaxed_in": "r²SCAN", "starting_structure": "a calculated one from the Alexandria database"}, "ground_state": {"method": "r²SCAN", "program": "dft", "energy_above_hull_meV_per_atom": 76, "band_gap_eV": 0.0, "magnetic_order": "antiferromagnetic"}, "notes_on_the_results": {"notes": ["The remaining notes are on the crystal's structure and ground state.", "The crystal's relaxation began in space group P-1 with 10 atoms in the primitive cell, and ended within 0.03 Å of the higher symmetry of space group C2/m."]}, "run_times": {"this_property": ["HSE06 single point with band energies (10 atoms, 84 k-points, bands at 9 k-points, spin-polarised): 69 s on 16 vCPUs (AMD EPYC).", "HSE06 single point (10 atoms, 84 k-points, spin-polarised): 49 s on 16 vCPUs (AMD EPYC).", "Together these used 31 vCPU-minutes."]}}